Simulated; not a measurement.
{"formula": "WO(PO4)", "space_group": "Pna2_1", "property": "surface energy and band edges", "of": {"face": "(1 1 0)", "termination": "O, with O at 0.08 Å and W at 0.53 Å beneath it as cut"}, "method": {"name": "r²SCAN+U (U = 3 eV on W) on a slab", "program": "dft"}, "notes": ["Those differ slightly, which adds to the error of any difference between the runs, and can by itself fail a check.", "The cut parts a slightly buckled plane of atoms, and a face that ends in the whole plane can have very different values.", "The cut breaks 8.7 W–O (1.79 to 2.00 Å) bonds per nm², for the two new faces together.", "In the slab, the orbitals that have a U started from the crystal's own filling. The free atoms were slightly shaken. The outer ions' other fillings weren't searched, and one may lie lower.", "The slab is bare and stoichiometric. A learned potential (PET-OMat) chose its cut and starting positions, from which r²SCAN+U relaxed it, with its middle held.", "The values leave out spin–orbit coupling.", "The remaining notes are on the crystal's structure and ground state.", "A real form can lie above another if it is made at high pressure or temperature. DFT can also misrank two forms, as r²SCAN puts rutile above anatase, and hcp Co above bcc.", "The gap in r²SCAN+U may be too narrow, but a U on Mo or W can also open a gap in a crystal that is really a metal.", "The magnetic orders were compared without spin–orbit coupling, which is strong on W, and can change which is lowest.", "r²SCAN+U can choose the wrong magnetic order, or give one to a crystal that really has none.", "A U can give moments to a compound with one d electron that really has none, as it does the metal SrVO₃, and VO₂, whose ions really pair."], "caution": "Some of these results are doubtful; see the notes after them.", "structure": {"cell": {"a": 11.301, "b": 6.602, "c": 5.256}, "sites": [["W", "4a", 0.0614, 0.1677, 0], ["P", "4a", 0.1558, 0.47, 0.4925], ["O", "4a", 0.0073, 0.0212, 0.3052], ["O", "4a", 0.0868, 0.667, 0.5157], ["O", "4a", 0.119, 0.3219, 0.7007], ["O", "4a", 0.1328, 0.3709, 0.2321], ["O", "4a", 0.213, 0.0133, 1.0199]], "relaxed_in": "r²SCAN+U (U = 3 eV on W)", "starting_structure": "a measured one from the Crystallography Open Database", "slab": {"atoms": 56, "thickness_A": 11.4, "surface_cell": {"a": 5.26, "b": 13.09, "gamma": 90.0}}}, "values": {"surface_energy_J_per_m2": null, "ionisation_energy_eV": null, "electron_affinity_eV": null}, "ground_state": {"method": "r²SCAN+U", "program": "dft", "energy_above_hull_meV_per_atom": 6, "magnetic_order": "ferromagnetic"}, "notes_on_the_results": {"notes": ["The slab, or the cell that it's set against, may not have kept the crystal's state of spins and orbitals, since the slab has under a quarter of that cell's gap. So its figures are unreliable, and none is given as a value.", "The remaining notes are on the crystal's structure and ground state.", "The crystal lies 6 meV per atom above another structure of this formula, one from the Materials Project in space group P2_12_12_1."], "on_the_method": {"known_error": "None applies, since it gives no value."}}, "run_times": {"this_property": ["The learned potential PET-OMat, first guess at the structure, which DFT may not use (28 atoms): 13 s on 4 vCPUs (Intel Xeon).", "The learned potential PET-OMat, screening and relaxations of candidate slabs, 4 runs: from 2.7 min (at most 96 atoms, 1 face) to 10 min (at most 96 atoms, 9 faces) on 16 vCPUs, summing to 24 min.", "r²SCAN+U relaxation in a fixed cell, 9 runs (spin-polarised): from 69 s (28 atoms, 20 k-points, cell with vacuum, 8 steps) to 6.5 min (84 atoms, 10 k-points, cell with vacuum, 15 steps) on 16 vCPUs (AMD EPYC), summing to 27 min.", "r²SCAN+U single point, 11 runs (spin-polarised): from 26 s (28 atoms, 108 k-points) to 2.9 min (84 atoms, 18 k-points, cell with vacuum) on 16 vCPUs (AMD EPYC), summing to 13 min.", "r²SCAN+U single point with band energies, 3 runs (spin-polarised): from 25 s (28 atoms, 64 k-points, bands at 1 k-point) to 4.5 min (84 atoms, 18 k-points, bands at 22 k-points, cell with vacuum) on 16 vCPUs (AMD EPYC), summing to 8.3 min.", "r²SCAN+U single point with band energies (28 atoms, 16 k-points, bands at 1 k-point, spin-polarised): 33 s on 4 vCPUs (AMD EPYC).", "HSE06 single point with band energies (28 atoms, 16 k-points, bands at 2 k-points, spin-polarised): 90 s on 16 vCPUs (AMD EPYC).", "PBEsol+U single point, 2 runs (28 atoms, 8 k-points, spin-polarised): 12 to 14 s each on 4 vCPUs (AMD EPYC).", "PBEsol+U search for the lowest filling of the orbitals (28 atoms, 8 k-points, spin-polarised, light settings): 2.1 min on 4 vCPUs (AMD EPYC).", "HSE06 single point with band energies (28 atoms, 16 k-points, bands at 2 k-points, spin-polarised): 3.7 min on 16 vCPUs (AMD EPYC).", "HSE06 single point (28 atoms, 12 k-points, spin-polarised, cell with vacuum): 27 min on 16 vCPUs (AMD EPYC).", "HSE06 single point, unfinished (56 atoms, 8 k-points, spin-polarised, cell with vacuum): 6.3 h on 16 vCPUs (AMD EPYC).", "Together these used 128 vCPU-hours.", "These runs were for 4 cuts of its faces together."]}}